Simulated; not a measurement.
{"formula": "BaPtBi", "space_group": "Imma", "property": "orbital make-up of the electronic states", "method": {"name": "r²SCAN+rVV10, with Löwdin's projections of the states", "program": "our DFT code", "known_error": "In our tests on 61 crystals, our DFT code and VASP agreed within 0.05 eV on a centre and 1 point on a share nine times in ten, but another choice of orbitals often changes a share by 10 to 60% of itself, and typically moves a centre by 0.1 eV, or by 0.3 for an early metal's d and 0.7 for a metal's p."}, "notes": ["Our DFT code projects the states on free atoms' orbitals, made orthogonal by Löwdin's method, and our own script averages over energy, so counts and shares are approximate.", "A shell's centre is the mean energy of the middle 80% of its filled states, over all its element's atoms, and its marks are the means around their 10% and 90% points. Its count includes its share of the bonds, so a formally empty shell has one too.", "Energies are from the Fermi level, and states are counted down to −12 eV, or −17 for Ba 5p, Bi 6s and Bi 6p. A shell may have gaps between its marks, so its centre is a mean and needn't be a level. Weight in a distant band can pull a mark far out, and the centre too.", "Densities of states are of both spins, and are converged to about 5%, except beside narrow peaks and in dips. Those at the Fermi level are averaged over about 0.1 eV, so beside a steep edge they take in its tail.", "The rest of the states lies in shells that aren't named, such as most elements' outer s, or in no orbital, as between the atoms. Most metals' empty p shells aren't projected on, so their neighbours' counts and shares take in part of that weight.", "The empty d shell of Ba is projected on for the shares, and not for the counts.", "The d shell of Ba is wide enough to take in part of the neighbours' states, so its weight at the Fermi level can be too high.", "These states are calculated without spin–orbit coupling, which would split Ba 5p, Bi 6p and Pt 5d."], "caution": "The crystal's structure or ground state is in some doubt; see the notes after the results.", "values": {"filled_shells": {"Ba 5p": {"electrons_per_atom": 6.0, "centre_eV": -13.35, "lower_mark_eV": -13.6, "upper_mark_eV": -12.9}, "Pt 5d": {"electrons_per_atom": 9.3, "centre_eV": -2.53, "lower_mark_eV": -4.0, "upper_mark_eV": -1.0}, "Bi 6s": {"electrons_per_atom": 1.8, "centre_eV": -10.55, "lower_mark_eV": -11.4, "upper_mark_eV": -6.8}, "Bi 6p": {"electrons_per_atom": 3.9, "centre_eV": -1.98, "lower_mark_eV": -4.7, "upper_mark_eV": -0.3}}, "states_at_the_fermi_level_per_eV_per_atom": 0.41, "mean_states_per_eV_per_atom_in_ranges_from_the_fermi_level": {"−1.5 to 0 eV": 0.88, "−0.3 to 0 eV": 0.63, "0 to 0.3 eV": 0.31, "0 to 1.5 eV": 0.24}, "shares_at_the_fermi_level_percent": {"Bi 6p": 53, "Pt 5d": 19, "Ba 5d": 19, "Bi 6s": 2, "the rest": 7}, "states_at_the_fermi_level_per_eV_per_atom_of_its_element": {"Ba 5d": 0.23, "Pt 5d": 0.24, "Bi 6s": 0.024, "Bi 6p": 0.65}}, "structure": {"cell": {"a": 5.491, "b": 9.788, "c": 6.955}, "sites": [["Ba", "4a", 0, 0, 0], ["Pt", "4c", 0.25, 0.25, 0.25], ["Bi", "4e", 0, 0.25, 0.5922]], "relaxed_in": "r²SCAN+rVV10", "starting_structure": "a calculated one from the Alexandria database"}, "ground_state": {"method": "r²SCAN+rVV10", "program": "our DFT code", "energy_above_hull_meV_per_atom": 34, "magnetic_order": "none"}, "notes_on_the_results": {"notes": ["Within 1.5 eV of the Fermi level the density of states, per eV and atom and averaged over about 0.1 eV, is highest (1.22) at −0.75 eV. It stays above half of that from −1.43 to −0.18 eV. Within 1.5 eV of the Fermi level it is lowest (0.14) at +1.25 eV.", "The remaining notes are on the crystal's structure and ground state.", "Another structure of this formula, one built by analogy with a form of BaPtSb, in space group P-6m2, lies 24 meV per atom below the crystal."]}, "run_times": {"this_property": ["Our DFT code, r²SCAN+rVV10 single point with density of states, 2 runs (6 atoms, 8×8×8 k-mesh, 15×15×15 k-mesh for the density of states): 50 to 69 s each on 16 vCPUs (Intel Xeon).", "Of these, the runs added for the analysis of the shells (methods run: r²SCAN+rVV10) used 18 vCPU-minutes.", "Of these, the runs added for the analysis of the Fermi level (methods run: r²SCAN+rVV10) used 13 vCPU-minutes.", "A calculation may also rest on runs that weren't added for it."]}}